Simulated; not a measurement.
{"film": "amorphous In–Ga–Zn oxide (In:Ga:Zn = 3:1:1)", "defect": "one added H", "method": "Plane-wave PAW DFT in VASP 6.6.1, with the potentials In_d, Ga_d_GW, Zn, O and H, at 450 eV, in a periodic amorphous cell of about 72 metal atoms, made self-consistent at the one k-point (¼, ¼, ¼). Each run begins with a rough one in PBEsol, which in a charged cell gives a BRMIX warning, as it starts from neutral atoms. Every run is a single point at a structure that r²SCAN relaxed in our DFT code, in a cell that a learned potential had quenched. A defect's structure is a minimum from a search about one site. It needn't be the lowest there, nor its charge the stable one. The cell has one defect for about 100 O, and a uniform background cancels any charge. Its O are matched to the perfect film's by the least movement, which also names any vacant site, and a distance from the defect is from the nearest of that site and its H. The O K edge is the absorption of X-rays by one O's 1s electron, in the dipole approximation, as the mean of three polarisations. The cell is made self-consistent, without spin, with a whole 1s electron or half of one taken from that O and from the cell, in the meta-GGA r²SCAN or LAK. With that density held, the empty levels are found at four special k-points. A line's energy is its level, plus the cost in total energy of the whole hole in the same functional, plus one constant for each method, which puts crystalline ZnO's highest peak at 537.6 eV, the median of seven published spectra, which span 1.1 eV. Lines are Gaussians, 1 eV wide at half height, and there are no vibrations or excitations of a second electron. Everything is for 528 to 548 eV. The edge is where the cross-section first reaches 0.25 Mb, the mean energy is weighted by it, and a peak is a maximum that stands out by 3% of the highest. An initial-state shift is the depth of r²SCAN's 1s level with no hole, less the mean in the perfect cell. For that, the levels of the half of the atoms that lie furthest from the defect are aligned with the perfect cell's. The O is the hydroxyl's, or at a vacancy the one within 4 Å whose level the vacancy changes most, up or down. It's compared with the O at the same site of the perfect film. A film's spectrum would be the mean over all its O. The initial-state shifts aren't corrected for the charged defect's periodic images or background. In, Ga and Zn count as bonded to O within 2.65, 2.35 and 2.5 Å, and to H within 2.45, 2.2 and 2.25, and H to O within 1.3.", "film's_making": "The film is modelled by 8 cubic, periodic and stoichiometric cells of 168 atoms, with no surface and no hydrogen of their own. A learned potential cooled each from a melt, at 10 K/ps from 1,900 to 700 K, at no pressure. r²SCAN relaxed the cells to zero pressure, though a cube keeps a shear stress of about 1 GPa, and aged them: it put a vacancy (neutral, and +2) or a proton at each O, or a hydride beside each metal atom, relaxed, undid that and relaxed again, and kept any form that was over 0.04 eV lower with no O–O or metal–metal bond. A wider search can still find lower ones. A sputtered or ALD film isn't made so, and its structure may differ.", "known_errors": "At three sites in r²SCAN with a whole hole, a 3×3×3 mesh in place of the four k-points changed the cross-section by 1% on average, and moved the edge and peaks by at most 0.1 eV, though a faint peak can come or go. No larger cell was tried, and no second code has repeated a spectrum.", "lab_check": "Six measured peaks of crystalline β-Ga₂O₃, In₂O₃ and Mg(OH)₂ were compared with our nearest ones. On the scale that we had fixed beforehand, from the highest peaks of ZnO and MgO, r²SCAN's with a whole hole were 1.0 eV off on average, or 30% of the peaks' spacing, which misses our bar of 15%. That matched different peaks of MgO, so after seeing the spectra we set the scale here on ZnO alone. On it the miss is 0.5 eV (15%) with a whole hole in either functional, which is no fresh test. Half a hole does as well on the oxides, but gives no separate first peak in the hydroxide. The heights weren't checked, and we found no measured spectrum of a film like these or of a defect.", "series": "O K edges: added H atoms in amorphous In–Ga–Zn oxide (In:Ga:Zn = 3:1:1)", "cell": {"name": "cell 3, site 154", "atoms_with_no_defect": "In42 Ga14 Zn14 O98", "side_Å": 13.0, "film's_density_g/cm³": 6.27}, "charge": "+1", "hydrogen_is": "a hydroxyl", "atoms_within_4_Å_of_the_defect_or_described_below,_by_their_numbers_in_this_cell,_xyz_in_Å": "H 168: 0.00 0.00 0.00; O 120: -0.80 0.54 0.09; In 24: -1.59 0.36 -2.02; In 13: 0.14 2.37 1.08; O 79: 1.15 1.19 2.42; O 90: 0.28 0.96 -2.77; O 85: 1.33 -1.81 -1.91; O 127: 1.80 2.41 -0.38; In 28: -2.61 -0.99 1.21; Ga 43: 0.33 -0.22 3.21; O 150: 1.13 -1.71 2.53; O 154: -3.01 -0.95 -0.84; O 119: -1.58 -2.91 0.76; O 80: -1.45 -0.67 3.04; O 75: -1.25 -1.81 -2.99; In 3: 1.55 -0.48 -3.42; Zn 63: 2.67 -2.61 -0.85; In 31: -2.20 -2.88 -1.42; O 142: -1.58 2.68 2.34; O 112: 3.77 0.47 0.95; O 74: -0.41 3.89 -0.24", "O": "atom 120", "is": "a hydroxyl's O", "neighbours_(and_how_many_O_each_metal_has)": "In at 2.27 Å (6 O), In at 2.28 Å (6 O), In at 2.62 Å (6 O); H at 0.972 Å", "from_the_defect_Å": 0.97, "in_the_perfect_film": "In at 2.08 Å (5 O), In at 2.11 Å (6 O), In at 2.16 Å (5 O)", "moved_from_there_Å": 0.25, "initial-state_shift_in_r²SCAN_eV": 1.01, "of_which_the_change_from_the_perfect_film_eV": 1.39, "absorption_in_the_perfect_film": {"cross-section_in_Mb_at_every_0.5_eV_from_528_eV": {"r²SCAN, whole hole": "0.00 0.00 0.00 0.00 0.01 0.04 0.15 0.33 0.59 0.88 0.94 0.79 0.61 0.61 0.69 0.71 0.83 0.99 1.00 0.81 0.59 0.50 0.49 0.45 0.37 0.30 0.27 0.28 0.31 0.34 0.35 0.36 0.37 0.35 0.34 0.35 0.34 0.32 0.33 0.34 0.35", "r²SCAN, half a hole": "0.00 0.00 0.00 0.01 0.04 0.10 0.19 0.32 0.55 0.80 0.95 0.88 0.69 0.67 0.72 0.80 0.90 1.17 1.32 1.05 0.81 0.76 0.71 0.59 0.46 0.37 0.36 0.38 0.40 0.41 0.40 0.42 0.42 0.39 0.38 0.38 0.37 0.36 0.36 0.37 0.36", "LAK, whole hole": "0.00 0.00 0.00 0.00 0.01 0.05 0.15 0.34 0.59 0.87 0.93 0.82 0.69 0.66 0.67 0.70 0.86 0.95 0.89 0.72 0.55 0.47 0.46 0.43 0.36 0.31 0.28 0.28 0.31 0.33 0.35 0.36 0.36 0.34 0.34 0.35 0.33 0.31 0.32 0.33 0.35"}, "peaks_in_eV_(and_Mb)": {"r²SCAN, whole hole": "532.8 (0.96), 536.8 (1.02), 543.8 (0.37)", "r²SCAN, half a hole": "533.1 (0.96), 536.9 (1.32), 543.7 (0.43)", "LAK, whole hole": "532.8 (0.95), 536.5 (0.95), 543.8 (0.36)"}, "edge_eV": {"r²SCAN, whole hole": 531.3, "r²SCAN, half a hole": 531.25, "LAK, whole hole": 531.28}, "mean_energy_eV": {"r²SCAN, whole hole": 538.06, "r²SCAN, half a hole": 538.17, "LAK, whole hole": 538.0}}, "absorption_with_the_defect": {"cross-section_in_Mb_at_every_0.5_eV_from_528_eV": {"r²SCAN, whole hole": "0.00 0.00 0.00 0.00 0.00 0.00 0.00 0.00 0.02 0.08 0.20 0.43 0.77 1.30 1.86 1.77 1.05 0.60 0.54 0.63 0.79 0.86 0.85 0.71 0.53 0.44 0.41 0.39 0.37 0.37 0.39 0.39 0.39 0.39 0.41 0.41 0.40 0.37 0.35 0.35 0.32", "r²SCAN, half a hole": "0.00 0.00 0.00 0.00 0.00 0.00 0.00 0.01 0.03 0.07 0.16 0.29 0.49 0.74 0.99 1.24 1.31 1.07 0.82 0.85 1.01 1.18 1.21 0.99 0.76 0.63 0.56 0.49 0.44 0.44 0.47 0.48 0.48 0.48 0.51 0.52 0.49 0.44 0.41 0.38 0.36", "LAK, whole hole": "0.00 0.00 0.00 0.00 0.00 0.00 0.00 0.01 0.04 0.12 0.25 0.49 0.87 1.44 1.86 1.56 0.93 0.55 0.51 0.61 0.74 0.80 0.81 0.71 0.55 0.44 0.40 0.38 0.37 0.38 0.39 0.39 0.38 0.38 0.39 0.39 0.38 0.37 0.35 0.35 0.33"}, "peaks_in_eV_(and_Mb)": {"r²SCAN, whole hole": "535.2 (1.93), 538.7 (0.87)", "r²SCAN, half a hole": "535.8 (1.32), 538.8 (1.23), 545.5 (0.52)", "LAK, whole hole": "535.0 (1.86), 538.8 (0.81)"}, "edge_eV": {"r²SCAN, whole hole": 533.12, "r²SCAN, half a hole": 533.35, "LAK, whole hole": 533.0}, "mean_energy_eV": {"r²SCAN, whole hole": 538.78, "r²SCAN, half a hole": 539.45, "LAK, whole hole": 538.7}}, "change_from_the_perfect_film_eV": {"edge": {"r²SCAN, whole hole": 1.82, "r²SCAN, half a hole": 2.1, "LAK, whole hole": 1.72}, "mean energy": {"r²SCAN, whole hole": 0.72, "r²SCAN, half a hole": 1.28, "LAK, whole hole": 0.71}}, "run_times": ["r²SCAN ground state, with core levels and field gradients, in VASP, 2 runs (168 to 169 atoms): 531 to 969 s each on 16 vCPUs (AMD EPYC, Intel Xeon).", "r²SCAN single point with a core hole, and its absorption at that density, in VASP, 2 runs (168 to 169 atoms): 1,458 to 2,296 s each on 16 vCPUs (AMD EPYC).", "r²SCAN single point with half a core hole, and its absorption at that density, in VASP, 2 runs (168 to 169 atoms): 2,696 to 3,406 s each on 16 vCPUs (AMD EPYC).", "LAK single point with a core hole, and its absorption at that density, in VASP, 2 runs (168 to 169 atoms): 2,378 to 2,675 s each on 16 vCPUs (AMD EPYC).", "LAK ground state, with core levels and field gradients, in VASP, 2 runs (168 to 169 atoms): 638 to 1,027 s each on 16 vCPUs (AMD EPYC, Intel Xeon)."]}